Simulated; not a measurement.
{"formula": "CoIn2O4", "space_group": "Fd-3m", "property": "phonon spectrum", "method": {"name": "harmonic phonons by finite displacements in r²SCAN+U", "program": "The DFT code for the forces and phonopy 4.13 for the interpolation, with our own scripts for the force constants and sums", "known_error": "In our tests of r²SCAN on magnetic insulators, mostly with a U, the highest optical frequency at Γ, without any longitudinal shift, was typically 1% from the measured one and at worst 35% (17 crystals), and the entropy, which lacks the spins' part, up to 22% too low (4)."}, "notes": ["The force constants are from frozen waves at 4 distinct wavevectors, on a superlattice that is at least 12 Å across.", "Its magnetic state has less symmetry than its space group, as has any distortion that comes with it, which can split modes, and where it makes two kinds of one named point, the softer is listed.", "The LO–TO splitting is from Born charges and ε∞ found by perturbation theory with PBEsol+U, on the crystal as relaxed in PBEsol+U, with a U of 3.32 eV on Co, so the longitudinal modes and the highest frequency are less sure than the rest.", "The sums over the modes are given whether or not the crystal survives to each temperature, and leave out anharmonicity, thermal expansion and the spins' part.", "An instability between the calculated wavevectors could be missed, as could a weak one to a uniform strain.", "The Debye temperature is that of a Debye spectrum with the same mean frequency, and can lie far from the usual one, which rests on the sound waves.", "The dispersion's lines are in the reciprocal axes of the conventional cell, and run from Γ up to the wave that doubles the primitive cell. A point with * is interpolated, which is least sure for the lowest branches, and can make a real mode imaginary. At ζ = 0 the longitudinal modes have their shift for that direction. The moments make some equivalent directions unlike. Each line is only one of those, and its indices don't say which.", "The remaining notes are on the crystal's structure and ground state.", "In our tests on oxides, the gap in r²SCAN with a U missed measured ones by 0.5 eV on average, and was about as often too wide as too narrow.", "r²SCAN+U can choose the wrong magnetic order, or give one to a crystal that really has none."], "values": {"has_imaginary_modes": false, "highest_frequency_cm-1": 598, "optical_frequencies_at_gamma_cm-1": [81, 81, 81, 154, 154, 154, 167, 167, 183, 183, 184, 261, 261, 261, 302, 328, 328, 328, 331, 331, 363, 363, 363, 400, 401, 401, 406, 406, 406, 463, 464, 464, 479, 479, 520, 520, 520, 576, 598], "frequencies_at_zone_boundary_cm-1": {"L": [70, 70, 76, 101, 101, 131, 131, 154, 163, 163, 176, 189, 207, 207, 207, 238, 239, 283, 331, 331, 351, 365, 365, 380, 380, 385, 405, 405, 428, 428, 439, 446, 447, 476, 481, 481, 504, 504, 548, 549, 587, 589], "X": [84, 84, 101, 101, 135, 135, 150, 150, 157, 157, 186, 186, 191, 191, 223, 223, 247, 247, 328, 329, 372, 372, 376, 376, 381, 381, 426, 426, 446, 446, 452, 452, 457, 458, 477, 477, 499, 499, 557, 557, 571, 571]}, "dispersion_cm-1": {"(ζ, 0, 0)": {"ζ = 0": [0, 0, 0, 81, 81, 81, 154, 154, 155, 167, 167, 183, 183, 184, 261, 261, 263, 302, 328, 328, 328, 331, 331, 363, 363, 400, 401, 401, 406, 406, 406, 435, 463, 464, 479, 479, 520, 520, 520, 567, 576, 598], "ζ = 1/2*": [58, 58, 90, 90, 102, 105, 137, 159, 159, 159, 166, 180, 181, 205, 246, 246, 246, 286, 328, 329, 349, 349, 367, 368, 368, 395, 395, 416, 421, 421, 437, 451, 461, 462, 470, 474, 515, 515, 529, 565, 572, 593], "ζ = 1": [84, 84, 101, 101, 135, 135, 150, 150, 157, 157, 186, 186, 191, 191, 223, 223, 247, 247, 328, 329, 372, 372, 376, 376, 381, 381, 426, 426, 446, 446, 452, 452, 457, 458, 477, 477, 499, 499, 557, 557, 571, 571]}, "(ζ, ζ, 0)": {"ζ = 0": [0, 0, 0, 81, 81, 81, 154, 154, 155, 167, 167, 183, 183, 184, 261, 261, 263, 302, 328, 328, 328, 331, 331, 363, 363, 400, 401, 401, 406, 406, 406, 435, 463, 464, 479, 479, 520, 520, 520, 567, 576, 598], "ζ = 1/2*": [66, 86, 92, 97, 108, 129, 137, 142, 155, 160, 172, 180, 197, 217, 230, 233, 235, 279, 333, 348, 349, 350, 367, 379, 379, 382, 409, 417, 420, 423, 440, 458, 459, 471, 472, 477, 506, 508, 539, 568, 570, 589], "ζ = 1": [84, 84, 101, 101, 135, 135, 150, 150, 157, 157, 186, 186, 191, 191, 223, 223, 247, 247, 328, 329, 372, 372, 376, 376, 381, 381, 426, 426, 446, 446, 452, 452, 457, 458, 477, 477, 499, 499, 557, 557, 571, 571]}, "(ζ, ζ, ζ)": {"ζ = 0": [0, 0, 0, 81, 81, 81, 154, 154, 155, 167, 167, 183, 183, 184, 261, 261, 263, 302, 328, 328, 328, 331, 331, 363, 363, 400, 401, 401, 406, 406, 406, 435, 463, 464, 479, 479, 520, 520, 520, 567, 576, 598], "ζ = 1/4*": [44, 44, 79, 95, 95, 99, 145, 145, 157, 157, 167, 179, 200, 200, 245, 250, 250, 293, 330, 330, 338, 353, 353, 364, 364, 394, 404, 405, 414, 415, 423, 454, 460, 460, 476, 476, 515, 515, 529, 567, 577, 596], "ζ = 1/2": [70, 70, 76, 101, 101, 131, 131, 154, 163, 163, 176, 189, 207, 207, 207, 238, 239, 283, 331, 331, 351, 365, 365, 380, 380, 385, 405, 405, 428, 428, 439, 446, 447, 476, 481, 481, 504, 504, 548, 549, 587, 589]}}, "density_of_states": {"bin_width_cm-1": 40, "percent_of_modes": [0, 3, 9, 10, 8, 8, 4, 1, 8, 12, 10, 12, 6, 3, 7]}, "mean_frequency_cm-1": 322, "mean_frequency_by_element_cm-1": {"Co": 192, "In": 179, "O": 426}, "debye_temperature_of_the_mean_frequency_K": 618, "widest_gap_cm-1": 26, "branch_groups": [{"branches": 18, "range_cm-1": [0, 302], "kinetic_energy_percent": {"In": 61, "Co": 32}}, {"branches": 18, "range_cm-1": [328, 485], "kinetic_energy_percent": {"O": 94}}, {"branches": 6, "range_cm-1": [496, 598], "kinetic_energy_percent": {"O": 96}}], "zero_point_energy_meV_per_atom": 59.9, "vibrational_free_energy_meV_per_atom": {"50 K": 60, "100 K": 58, "200 K": 49, "298 K": 31, "600 K": -59, "1000 K": -236}, "vibrational_entropy_J_per_K_mol_atoms": {"50 K": 1.3, "100 K": 5.0, "200 K": 13.3, "298 K": 20.6, "600 K": 36.0, "1000 K": 48.3}, "isochoric_heat_capacity_J_per_K_mol_atoms": {"50 K": 3.0, "100 K": 8.2, "200 K": 16.1, "298 K": 20.0, "600 K": 23.5, "1000 K": 24.4}, "isochoric_specific_heat_at_298_K_J_per_g_K": 0.397, "mean_on_site_force_constant_N_per_m": {"Co": 147, "In": 286, "O": 181}, "rms_displacement_along_one_axis_at_298_K_Å": {"Co": 0.074, "In": 0.068, "O": 0.075}, "rms_displacement_along_one_axis_at_0_K_Å": {"Co": 0.041, "In": 0.033, "O": 0.053}}, "structure": {"origin_choice": 2, "cell": {"a": 8.949}, "sites": [["Co", "8a", 0.125, 0.125, 0.125], ["In", "16d", 0.5, 0.5, 0.5], ["O", "32e", 0.2566, 0.2566, 0.2566]], "relaxed_in": "r²SCAN+U (U = 2.3 eV on Co)", "starting_structure": "a calculated one from the Open Quantum Materials Database"}, "ground_state": {"method": "r²SCAN+U", "program": "dft", "energy_above_hull_meV_per_atom": 30, "magnetic_order": "antiferromagnetic"}, "notes_on_the_results": {"notes": ["The optical frequencies at Γ are without the shift of the longitudinal modes, which takes none above the highest.", "The zone's boundary is listed only where a wave doubles the cell. The softest mode there has 78% of its kinetic energy on In and 15% on O, and moves the atoms mostly across the wavevector. In moves furthest.", "The forces are those of its calculated antiferromagnetic order at 0 K."]}, "run_times": {"this_property": ["r²SCAN+U single point, 48 runs (spin-polarised): from 18 s (28 atoms, 64 k-points) to 1.9 min (56 atoms, 32 k-points) on 16 vCPUs, summing to 44 min.", "PBEsol+U single point, 2 runs (28 atoms, 32 k-points, spin-polarised): 20 to 27 s each on 4 vCPUs (Intel Xeon).", "PBEsol+U single point (28 atoms, 108 k-points, spin-polarised): 9 s on 16 vCPUs (AMD EPYC).", "PBEsol+U search for the lowest filling of the orbitals (28 atoms, 16 k-points, spin-polarised, light settings): 63 s on 4 vCPUs (Intel Xeon).", "PBEsol+U relaxation (28 atoms, 32 k-points, spin-polarised, 5 steps): 8 s on 16 vCPUs (AMD EPYC).", "PBEsol+U single point with band energies, 2 runs (28 atoms, 108 k-points, spin-polarised): 8 s (bands at 3 k-points) and 13 s (bands at 39 k-points) on 16 vCPUs (AMD EPYC).", "PBEsol+U DFPT permittivity and Born charges with their ground state (28 atoms, 64 k-points, further k-points of its own for the field's response, spin-polarised): 3.0 min on 16 vCPUs (Intel Xeon).", "phonopy, phonon spectrum and thermal properties from given force constants (14 atoms): 7 s on 4 vCPUs (AMD EPYC).", "phonopy, phonon density of states from given force constants (14 atoms): 4 s on 4 vCPUs (AMD EPYC).", "phonopy, phonon dispersion from given force constants (14 atoms): 2 s on 4 vCPUs (AMD EPYC).", "Together these used 13 vCPU-hours."]}}